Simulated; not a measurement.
{"formula": "YCuF6", "space_group": "R-3", "property": "refractive index and optical absorption", "method": {"name": "r²SCAN by independent particles, moved to HSE06's gap, without excitons, local fields, phonons or spin–orbit coupling", "program": "dft", "known_error": "We have no test on magnets, and in our tests on 54 other crystals with direct gaps over 1.2 eV, it missed the refractive index measured below the gap by 3% on average."}, "notes": ["In a magnet one shift for all transitions is crude, and those within an ion's own shell, which colour many such crystals, are missing.", "The onsets share the error of HSE06's gap. In our tests on 44 magnetic insulators of 3d metals, HSE06 missed the measured gap, mostly an edge of absorption, by 0.7 eV on average, and was usually too wide.", "The remaining notes are on the crystal's structure and ground state.", "r²SCAN can choose the wrong magnetic order, or give one to a crystal that really has none."], "caution": "Some of these results are doubtful; see the notes after them.", "structure": {"cell": {"a": 5.182, "c": 14.184}, "sites": [["Y", "3a", 0, 0, 0], ["Cu", "3b", 0, 0, 0.5], ["F", "18f", 0.0155, 0.3022, 0.5775]], "relaxed_in": "r²SCAN", "starting_structure": "a calculated one from the Alexandria database"}, "values": {"refractive_index_at_long_wavelengths": 1.58, "electronic_permittivity": 2.48, "refractive_index_at_589_nm": 1.61, "refractive_index_at_589_nm_by_polarisation": {"across c": 1.6, "along c": 1.62}, "birefringence_at_long_wavelengths": 0.017, "birefringence_at_589_nm": 0.02, "abbe_number": 25, "onset_of_direct_absorption_at_1_per_μm_eV": 4.35, "onset_above_band_gap_eV": 0.01, "onset_of_direct_absorption_at_10_per_μm_eV": 4.41, "direct_absorption_at_589_nm_per_μm": 0, "efficiency_of_an_ideal_solar_cell_0.5_μm_thick_by_direct_absorption_percent": 0.0}, "ground_state": {"method": "r²SCAN", "program": "dft", "energy_above_hull_meV_per_atom": 58, "magnetic_order": "antiferromagnetic"}, "notes_on_the_results": {"notes": ["Every transition is moved up by 2.04 eV, which makes the least direct gap 4.35 eV, as in HSE06. That is also its band gap, to within 0.02 eV.", "The transition across r²SCAN's least direct gap is forbidden or nearly so: its Kane energy 2|p|²/m is under 0.01 eV. The first transition at that point whose mean Kane energy is 1 eV or more lies 2.57 eV higher. But absorption is strong just above that gap, so the transition across the least direct gap doesn't describe the edge.", "The polarisations' onsets lie close together: their spread, from where one reaches 1 per μm to where all do, is 0.01 eV.", "Up to 11 eV, the mean ε₂, smoothed by 0.1 eV, has peaks of 1.1 at 4.5 eV, 2.8 at 5.2 eV, 1.4 at 5.9 eV and 7.1 at 7.0 eV.", "The order of its spins splits polarisations that the given structure makes alike, so the spread of the onsets is unsure, and the birefringence may owe something to that order.", "The remaining notes are on the crystal's structure and ground state.", "Without a U, the gap in r²SCAN of a compound with moments on an open d shell can be several times too narrow."]}, "run_times": {"this_property": ["HSE06 single point with band energies (16 atoms, 32 k-points, bands at 1 k-point, spin-polarised): 43 s on 16 vCPUs (AMD EPYC).", "r²SCAN single point with independent-particle optics, 2 runs (16 atoms, 256 k-points, spin-polarised): 42 s (1 k-point for the optics, 34 empty bands) and 42 min (58 empty bands, k·p interpolation between the k-points) on 16 vCPUs (AMD EPYC).", "Together these used 11 vCPU-hours."]}}